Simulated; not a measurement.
{"formula": "BaCuIrO6", "space_group": "C2", "property": "altermagnetism and spin splitting", "method": {"name": "r²SCAN", "program": "dft", "known_error": "Its classing of a given order agreed with a second analysis for all 137 antiferromagnets in our tests, so it is as sure as the calculated order and structure."}, "notes": ["These values belong to the calculated collinear order, which may well not be the real one, and another order would have others.", "In the calculated order, spins are opposed in half of the Ir–Ir pairs at 5.11 Å and in all at 5.48 Å. The real crystal's pattern can be another.", "The values leave out spin–orbit coupling.", "The remaining notes are on the crystal's structure and ground state.", "r²SCAN binds monovalent Cu in oxides too weakly against divalent Cu and the metal, by about 0.1 eV for each Cu atom in our test against measurement. So it makes Cu₂O unstable against CuO and Cu, though the real one is stable.", "The magnetic orders were compared without spin–orbit coupling, which is strong on Ir, and can change which is lowest.", "r²SCAN can choose the wrong magnetic order, or give one to a crystal that really has none."], "caution": "The crystal's structure or ground state is in some doubt; see the notes after the results.", "values": {"is_altermagnet": false, "largest_spin_moment_within_a_sphere_μB": 0.56}, "structure": {"cell": {"a": 5.481, "b": 8.625, "c": 5.624, "beta": 94.76}, "sites": [["Ba", "2a", 0, 0, 0], ["Cu", "2b", 0, 0.7003, 0.5], ["Ir", "2b", 0, 0.358, 0.5], ["O", "4c", 0.1158, 0.5404, 0.6852], ["O", "4c", 0.1589, 0.2459, 0.7319], ["O", "4c", 0.1979, 0.8469, 0.661]], "relaxed_in": "r²SCAN", "starting_structure": "a calculated one from the Alexandria database"}, "ground_state": {"method": "r²SCAN", "program": "dft", "energy_above_hull_meV_per_atom": 76, "magnetic_order": "antiferromagnetic"}, "notes_on_the_results": {"notes": ["It isn't an altermagnet, since a translation takes one spin's atoms to the other's, which makes the two spins' bands the same at every k-point. None of the orders that were searched is one.", "The remaining notes are on the crystal's structure and ground state.", "Without a U, the gap in r²SCAN of a compound with moments on an open d shell can be several times too narrow."]}}